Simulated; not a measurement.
{"title": "The resistivity that dilute Ru adds to CuAl", "method": "Plane-wave PAW DFT in our DFT code, at 570 eV with a Fermi–Dirac smearing of 0.1 eV. In a small cell of 80 sites, r²SCAN relaxed each defect from one or more shaken starts with no symmetry, and the lowest end was searched for lower electronic and magnetic states in each functional but LAK, which is run without spin, and only where r²SCAN finds no moment. A moment that gains under 0.01 eV is dropped. That form, and up to two within 0.2 eV of it, were then relaxed with their symmetry held in a large cell of 240 sites at the crystal's own lattice, which chose between them. The resistivity is that of a lone defect in the infinite metal, to all orders in the large cell's self-consistent potential (on 3×3×3 k-points), and is averaged over its equivalent sites and orientations. One at.% is one defect for each 100 of the crystal's atoms. PBEsol, RPBE and LAK take the same structure, scaled to their own volume of the crystal. It's the cold, dilute limit, with no phonons, clusters or Kondo effect, and with no spin–orbit coupling unless that is named.", "our tests": "In our r²SCAN tests on about ten symmetric defects in six good metals, a denser mesh or a smearing of 0.04 eV changed the resistivity by at most 2%, and a cell of half the size by at most 4% (or 5% for one very weak scatterer). On 28 impurities' places, about twice as many fresh starts of the same kinds found nothing lower by more than about 0.01 eV, but other kinds of start often did. The functionals' spread is no bound on the error. Where H, B, C, N, O, F, P, S, Cl or Ar stands for a host atom, it was also searched from farther off that site. That found a lower form or pair at about one site in five, as their records say. Other guests had that search only in a few roomy hosts. About 600 of the searched sites also had a wider search in VASP, which led to a still lower form or pair at about 4% of them, so some of the rest probably have one too.", "lab check": "This method passed its lab check on elemental metals. The main method differed from the measured residual resistivities of 67 solutes and vacancies, in 12 elemental metals, by 30% on average, where our limit for passing is 35%. The 6 vacancies were off by a factor of 1.6 on average (5 too high), and the 12 solutes in cobalt by a factor of 1.6 on average (11 too low). The worst was a magnetic solute, too low by a factor of 4.9 in r²SCAN, but within a quarter in three other functionals. The main method differed from 6 less certain values, among them Ru's only two, by a factor of 2.3 on average. We found no measurement for Rh, Ir or a compound.", "host": {"formula": "CuAl", "structure": "space group C2/m", "space group": "C2/m (12)", "a, b and c in r²SCAN, Å": [11.977, 4.065, 6.856], "α, β and γ, degrees": [90.0, 124.9, 90.0]}, "defects": [{"defect": "Ru on the Al site 2d", "the added resistivity in the dilute limit, in µΩ·cm per at.%, as a mean over directions": {"r²SCAN": 24.5, "PBEsol": 23.0, "RPBE": 22.3, "LAK": 24.7}, "the methods' range, as % of their mean": 10, "that resistivity along each axis, in r²SCAN": {"a": 28.7, "b": 20.4, "c": 18.6}, "that resistivity from the small cell, in r²SCAN": {"relaxed": 25.5, "with the host's atoms left on their sites": 31.2}, "the relaxed defect, in r²SCAN": {"nearest atoms' distances from it, Å (and those of their sites in the perfect crystal)": ["2 Cu at 2.49 (2.38)", "4 Al at 2.60 (2.87)", "2 Al at 2.65 (2.88)", "4 Cu at 2.67 (2.55)"], "largest move of a host atom, Å": 0.29, "swelling of the crystal at a fixed number of sites, Å³, from the stress": 2.2, "Bader charge, e": -2.04}, "search": {"starts": 1}, "doubts": ["Some of these results are doubtful; see the notes after them."], "notes_on_the_results": {"doubts": ["In r²SCAN it lies 1.4 eV above two separate defects, Ru on the Cu site 4i (number 2) and Cu on the Al site 2d, so it's probably only metastable against parting into those."]}}, {"defect": "Ru on the Al site 4i (number 1)", "the added resistivity in the dilute limit, in µΩ·cm per at.%, as a mean over directions": {"r²SCAN": 26.0, "PBEsol": 24.4, "RPBE": 23.7, "LAK": 26.2}, "the methods' range, as % of their mean": 10, "that resistivity along each axis, in r²SCAN": {"a": 28.2, "b": 22.5, "c": 24.2}, "that resistivity from the small cell, in r²SCAN": {"relaxed": 27.1, "with the host's atoms left on their sites": 33.5}, "the relaxed defect, in r²SCAN": {"nearest atoms' distances from it, Å (and those of their sites in the perfect crystal)": ["1 Cu at 2.58 (2.49)", "1 Cu at 2.59 (2.43)", "2 Al at 2.62 (2.86)", "2 Al at 2.63 (2.87)", "1 Cu at 2.67 (2.59)", "1 Al at 2.69 (3.06)", "1 Cu at 2.73 (2.60)", "2 Cu at 2.77 (2.64)"], "largest move of a host atom, Å": 0.41, "swelling of the crystal at a fixed number of sites, Å³, from the stress": -1.2, "Bader charge, e": -1.48}, "search": {"starts": 1}, "doubts": ["Some of these results are doubtful; see the notes after them."], "notes_on_the_results": {"doubts": ["In r²SCAN it lies 1.4 eV above two separate defects, Ru on the Cu site 4i (number 2) and Cu on the Al site 4i (number 1), so it's probably only metastable against parting into those."]}}, {"defect": "Ru on the Al site 4i (number 2)", "the added resistivity in the dilute limit, in µΩ·cm per at.%, as a mean over directions": {"r²SCAN": 31.8, "PBEsol": 30.0, "RPBE": 28.6, "LAK": 31.8}, "the methods' range, as % of their mean": 10, "that resistivity along each axis, in r²SCAN": {"a": 40.6, "b": 24.8, "c": 28.5}, "that resistivity from the small cell, in r²SCAN": {"relaxed": 33.0, "with the host's atoms left on their sites": 36.1}, "the relaxed defect, in r²SCAN": {"nearest atoms' distances from it, Å (and those of their sites in the perfect crystal)": ["1 Al at 2.56 (2.84)", "2 Cu at 2.57 (2.46)", "1 Al at 2.59 (2.83)", "2 Cu at 2.59 (2.52)", "2 Cu at 2.60 (2.58)", "1 Cu at 2.75 (2.75)", "1 Cu at 2.79 (2.79)", "1 Al at 2.95 (3.13)"], "largest move of a host atom, Å": 0.29, "distance from the site's middle, Å": 0.09, "swelling of the crystal at a fixed number of sites, Å³, from the stress": -0.1, "Bader charge, e": -0.92}, "search": {"starts": 1}, "doubts": ["Some of these results are doubtful; see the notes after them."], "notes_on_the_results": {"doubts": ["In r²SCAN it lies 1.9 eV above two separate defects, Ru on the Cu site 4i (number 2) and Cu on the Al site 4i (number 2), so it's probably only metastable against parting into those."]}}, {"defect": "Ru on the Cu site 2a", "the added resistivity in the dilute limit, in µΩ·cm per at.%, as a mean over directions": {"r²SCAN": 11.6, "PBEsol": 11.0, "RPBE": 10.9, "LAK": 11.7}, "the methods' range, as % of their mean": 7, "that resistivity along each axis, in r²SCAN": {"a": 17.8, "b": 7.43, "c": 10.6}, "that resistivity from the small cell, in r²SCAN": {"relaxed": 12.0, "with the host's atoms left on their sites": 13.0}, "the relaxed defect, in r²SCAN": {"nearest atoms' distances from it, Å (and those of their sites in the perfect crystal)": ["4 Al at 2.47 (2.50)", "2 Al at 2.51 (2.60)", "4 Cu at 2.62 (2.54)"], "largest move of a host atom, Å": 0.09, "swelling of the crystal at a fixed number of sites, Å³, from the stress": 4.3, "Bader charge, e": -3.02}, "search": {"starts": 1}}, {"defect": "Ru on the Cu site 4i (number 1)", "the added resistivity in the dilute limit, in µΩ·cm per at.%, as a mean over directions": {"r²SCAN": 13.0, "PBEsol": 12.1, "RPBE": 11.7, "LAK": 13.2}, "the methods' range, as % of their mean": 12, "that resistivity along each axis, in r²SCAN": {"a": 15.3, "b": 10.0, "c": 12.1}, "that resistivity from the small cell, in r²SCAN": {"relaxed": 13.4, "with the host's atoms left on their sites": 14.3}, "the relaxed defect, in r²SCAN": {"nearest atoms' distances from it, Å (and those of their sites in the perfect crystal)": ["1 Al at 2.39 (2.36)", "1 Al at 2.45 (2.49)", "2 Al at 2.49 (2.53)", "2 Al at 2.56 (2.66)", "1 Al at 2.64 (2.71)", "1 Cu at 2.64 (2.56)", "2 Cu at 2.68 (2.59)", "1 Cu at 2.68 (2.61)"], "largest move of a host atom, Å": 0.1, "swelling of the crystal at a fixed number of sites, Å³, from the stress": 4.4, "Bader charge, e": -3.78}, "search": {"starts": 1}}, {"defect": "Ru on the Cu site 4i (number 2)", "the added resistivity in the dilute limit, in µΩ·cm per at.%, as a mean over directions": {"r²SCAN": 13.2, "PBEsol": 12.2, "RPBE": 11.7, "LAK": 13.1}, "the methods' range, as % of their mean": 12, "that resistivity along each axis, in r²SCAN": {"a": 15.2, "b": 9.72, "c": 13.8}, "that resistivity from the small cell, in r²SCAN": {"relaxed": 13.6, "with the host's atoms left on their sites": 14.5}, "the relaxed defect, in r²SCAN": {"nearest atoms' distances from it, Å (and those of their sites in the perfect crystal)": ["1 Al at 2.46 (2.44)", "2 Al at 2.49 (2.50)", "1 Al at 2.52 (2.55)", "2 Al at 2.53 (2.57)", "1 Al at 2.62 (2.71)", "1 Cu at 2.67 (2.58)", "2 Cu at 2.71 (2.62)", "1 Cu at 2.73 (2.73)", "1 Cu at 2.96 (3.00)"], "largest move of a host atom, Å": 0.09, "distance from the site's middle, Å": 0.09, "swelling of the crystal at a fixed number of sites, Å³, from the stress": 3.8, "Bader charge, e": -3.46}, "search": {"starts": 1}}], "where it sits": {"about": "Each place's energy over the lowest one's, in eV, with any host atom that it replaces returned to the crystal. Vibrations are left out, and this doesn't say how much dissolves. The energies depend on the host's chemical potentials, and are given at the two outer bounds, where one of its own point defects costs nothing. A compound that forms a second phase first can stop an eV or more short of either. A functional is left out if those defects lack it, or if in it they would form by themselves. A place that is lowest at both bounds is lowest at any composition, and otherwise these don't settle it.", "at the bound that is rich in Cu": {"on the Al site 2d": {"r²SCAN": 1.38, "PBEsol": 1.25, "RPBE": 1.26}, "on the Al site 4i (number 1)": {"r²SCAN": 1.77, "PBEsol": 1.66, "RPBE": 1.66}, "on the Al site 4i (number 2)": {"r²SCAN": 2.48, "PBEsol": 2.38, "RPBE": 2.34}, "on the Cu site 2a": {"r²SCAN": 0.49, "PBEsol": 0.42, "RPBE": 0.41}, "on the Cu site 4i (number 1)": {"r²SCAN": 0.08, "PBEsol": 0.07, "RPBE": 0.04}, "on the Cu site 4i (number 2)": {"r²SCAN": 0.0, "PBEsol": 0.0, "RPBE": 0.0}}, "at the bound that is rich in Al": {"on the Al site 2d": {"r²SCAN": 2.28, "PBEsol": 2.18, "RPBE": 2.05}, "on the Al site 4i (number 1)": {"r²SCAN": 2.68, "PBEsol": 2.59, "RPBE": 2.45}, "on the Al site 4i (number 2)": {"r²SCAN": 3.38, "PBEsol": 3.31, "RPBE": 3.14}, "on the Cu site 2a": {"r²SCAN": 0.49, "PBEsol": 0.42, "RPBE": 0.41}, "on the Cu site 4i (number 1)": {"r²SCAN": 0.08, "PBEsol": 0.07, "RPBE": 0.04}, "on the Cu site 4i (number 2)": {"r²SCAN": 0.0, "PBEsol": 0.0, "RPBE": 0.0}}, "halfway between those": {"on the Al site 2d": {"r²SCAN": 1.83, "PBEsol": 1.71, "RPBE": 1.65}, "on the Al site 4i (number 1)": {"r²SCAN": 2.22, "PBEsol": 2.13, "RPBE": 2.06}, "on the Al site 4i (number 2)": {"r²SCAN": 2.93, "PBEsol": 2.85, "RPBE": 2.74}, "on the Cu site 2a": {"r²SCAN": 0.49, "PBEsol": 0.42, "RPBE": 0.41}, "on the Cu site 4i (number 1)": {"r²SCAN": 0.08, "PBEsol": 0.07, "RPBE": 0.04}, "on the Cu site 4i (number 2)": {"r²SCAN": 0.0, "PBEsol": 0.0, "RPBE": 0.0}}}, "series": ["The resistivity of Ru in place of an atom in conductors for wiring", "The resistivity of foreign atoms on the Al site 2d of CuAl", "The resistivity of foreign atoms on the Al site 4i (number 1) of CuAl", "The resistivity of foreign atoms on the Al site 4i (number 2) of CuAl", "The resistivity of foreign atoms on the Cu site 2a of CuAl", "The resistivity of foreign atoms on the Cu site 4i (number 1) of CuAl", "The resistivity of foreign atoms on the Cu site 4i (number 2) of CuAl"], "structures, in r²SCAN": {"crystal": {"primitive vectors, Å": [[0.0, -4.0646, 0.0], [-5.9887, 2.0323, 0.0005], [-2.067, 2.0323, -5.6235]], "atoms, Å": ["Al -4.0278 0 -2.8115", "Al -2.0112 -2.0323 -3.0278", "Al -6.0445 2.0323 -2.5952", "Al -1.4504 -2.0323 -0.0246", "Al -6.6052 2.0323 -5.5984", "Cu 0 0 0", "Cu -5.9096 0 -4.2724", "Cu -2.146 0 -1.3506", "Cu -3.792 -2.0323 -1.2823", "Cu -4.2636 2.0323 -4.3407"], "supercell, in primitive vectors": [[4, 1, 1], [-2, 1, 1], [-1, -3, 1]]}, "Ru on the Al site 2d": {"place in the crystal, Å": [-4.028, 0.0, -2.811], "nearest atoms, from there": ["Ru 0 0 0", "Cu -1.936 0 -1.573", "Cu 1.936 0 1.573", "Al -1.864 -1.79 0.28", "Al 1.864 -1.79 -0.28", "Al -1.864 1.79 0.28", "Al 1.864 1.79 -0.28", "Al 0.515 0 -2.595", "Al -0.515 0 2.595", "Cu -0.31 -2.1 -1.613", "Cu 0.31 -2.1 1.613", "Cu -0.31 2.1 -1.613", "Cu 0.31 2.1 1.613", "Al -4.007 0 -0.255", "Cu -1.96 2.04 2.848", "Cu -1.96 -2.04 2.848", "Cu 1.96 2.04 -2.848", "Cu 1.96 -2.04 -2.848", "Al 4.007 0 0.255", "Al 0 -4.044 0", "Al 0 4.044 0", "Al -2.609 -2.047 -2.828", "Al 2.609 -2.047 2.828", "Al -2.609 2.047 -2.828", "Al 2.609 2.047 2.828", "Al -3.406 0 2.786", "Al 3.406 0 -2.786"]}, "Ru on the Al site 4i (number 1)": {"place in the crystal, Å": [-2.011, -2.032, -3.028], "nearest atoms, from there": ["Ru -0.005 0 -0.005", "Cu -1.81 0 1.841", "Cu 2.199 0 -1.36", "Al 1.829 -1.825 0.401", "Al 1.829 1.825 0.401", "Al -1.843 -1.879 0.129", "Al -1.843 1.879 0.129", "Cu -0.051 0 -2.673", "Al 0.656 0 2.606", "Cu -2.328 0 -1.435", "Cu -0.169 -2.127 1.756", "Cu -0.169 2.127 1.756", "Al 1.361 -2.02 -2.515", "Al 1.361 2.02 -2.515", "Al -1.492 2.024 -2.644", "Al -1.492 -2.024 -2.644", "Al 4.013 0 0.196", "Al -4.001 0 0.448", "Al 0.022 -4.082 0.017", "Al 0.022 4.082 0.017", "Cu 2.028 -2.048 3.036", "Cu 2.028 2.048 3.036", "Cu 3.746 -2.053 -1.279", "Cu 3.746 2.053 -1.279", "Cu 2.138 0 -3.917", "Al -2.541 2.043 3.048", "Al -2.541 -2.043 3.048"]}, "Ru on the Al site 4i (number 2)": {"place in the crystal, Å": [-1.45, -2.032, -0.025], "nearest atoms, from there": ["Ru 0.068 0 0.06", "Cu -0.714 -2.072 -1.295", "Cu -0.714 2.072 -1.295", "Cu -0.778 2.114 1.294", "Cu -0.778 -2.114 1.294", "Cu 1.457 -2.158 0.03", "Cu 1.457 2.158 0.03", "Al -0.359 0 2.589", "Cu -2.359 0 -1.229", "Al 2.659 0 0.081", "Cu -2.403 0 1.354", "Al -0.504 0 -2.837", "Al 1.394 -2.014 -2.511", "Al 1.394 2.014 -2.511", "Al 1.512 2.037 2.567", "Al 1.512 -2.037 2.567", "Al -3.083 2.037 0.052", "Al -3.083 -2.037 0.052", "Al -0.014 -4.119 -0.001", "Al -0.014 4.119 -0.001", "Al -2.568 -2.037 -2.781", "Al -2.568 2.037 -2.781", "Cu 3.662 2.02 -1.233", "Cu 3.662 -2.02 -1.233", "Cu 3.621 2.031 1.36", "Cu 3.621 -2.031 1.36", "Al 3.404 0 -2.759"]}, "Ru on the Cu site 2a": {"place in the crystal, Å": [0.0, 0.0, 0.0], "nearest atoms, from there": ["Ru 0 0 0", "Al -1.445 -2 -0.048", "Al 1.445 2 0.048", "Al 1.445 -2 0.048", "Al -1.445 2 -0.048", "Al 0.053 0 2.514", "Al -0.053 0 -2.514", "Cu -2.225 0 -1.379", "Cu 2.225 0 1.379", "Cu -2.284 0 1.283", "Cu 2.284 0 -1.283", "Al -1.965 2.031 2.798", "Al -1.965 -2.031 2.798", "Al 1.965 2.031 -2.798", "Al 1.965 -2.031 -2.798", "Cu 0 -4.081 0", "Cu 0 4.081 0", "Al -2.038 -2.029 -3.042", "Al 2.038 2.029 3.042", "Al 2.038 -2.029 3.042", "Al -2.038 2.029 -3.042", "Cu -3.82 -2.044 -1.286", "Cu 3.82 2.044 1.286", "Cu 3.82 -2.044 1.286", "Cu -3.82 2.044 -1.286", "Al -4.563 0 0.019", "Al 4.563 0 -0.019"]}, "Ru on the Cu site 4i (number 1)": {"place in the crystal, Å": [-5.91, 0.0, -4.272], "nearest atoms, from there": ["Ru 0.048 0 -0.025", "Al -2.081 0 1.18", "Al 1.88 0 1.503", "Al -0.704 -2.016 -1.279", "Al -0.704 2.016 -1.279", "Al -0.143 -1.95 1.628", "Al -0.143 1.95 1.628", "Cu -2.203 0 -1.407", "Al 2.342 0 -1.333", "Cu 0.023 0 -2.704", "Cu 1.717 -2.098 -0.05", "Cu 1.717 2.098 -0.05", "Cu 1.688 2.03 -2.686", "Cu 1.688 -2.03 -2.686", "Cu 0.006 -4.092 -0.001", "Cu 0.006 4.092 -0.001", "Cu -2.231 2.048 2.934", "Cu -2.231 -2.048 2.934", "Cu 2.143 -2.046 3.015", "Cu 2.143 2.046 3.015", "Cu -4.374 0 -0.075", "Al -3.627 2.038 -1.383", "Al -3.627 -2.038 -1.383", "Al -1.527 0 4.224", "Al 1.386 0 4.314", "Al -2.226 0 -3.974"]}, "Ru on the Cu site 4i (number 2)": {"place in the crystal, Å": [-3.792, -2.032, -1.282], "nearest atoms, from there": ["Ru -0.012 0 -0.092", "Al -0.743 2.005 1.264", "Al -0.743 -2.005 1.264", "Al 1.807 0 -1.753", "Al -0.264 -2.037 -1.494", "Al -0.264 2.037 -1.494", "Al 2.267 0 1.2", "Al -2.24 0 -1.262", "Cu -2.256 0 1.348", "Cu -0.052 0 2.637", "Cu 1.691 -2.103 -0.079", "Cu 1.691 2.103 -0.079", "Cu -0.469 0 -3.019", "Cu 1.598 2.032 2.555", "Cu 1.598 -2.032 2.555", "Cu 0.002 -4.097 -0.002", "Cu 0.002 4.097 -0.002", "Cu -2.12 -2.05 -3.01", "Cu -2.12 2.05 -3.01", "Cu -4.368 0 -0.064", "Al -3.679 2.037 1.261", "Al -3.679 -2.037 1.261", "Al -2.135 0 3.901", "Al 3.761 -2.047 -1.316", "Al 3.761 2.047 -1.316", "Al 1.839 0 4.086"]}}, "run_times": ["r²SCAN relaxation of the perfect crystal in our DFT code (10 atoms): 43 s on 8 vCPUs (AMD EPYC).", "r²SCAN relaxations from several starts, without symmetry, in our DFT code, 6 runs (80 atoms): 390 to 824 s each on 16 vCPUs (AMD EPYC, AMD EPYC 9R45, Intel Xeon, Intel Xeon 6975P-C).", "r²SCAN search for lower electronic states in our DFT code, 6 runs (80 atoms): 279 to 854 s each on 16 vCPUs (AMD EPYC, Intel Xeon, Intel Xeon 6975P-C).", "PBEsol stresses of the perfect crystal, for its volume, in our DFT code (10 atoms): 108 s on 8 vCPUs (AMD EPYC).", "PBEsol search for lower electronic states in our DFT code, 6 runs (80 atoms): 188 to 898 s each on 16 vCPUs (AMD EPYC 9R45, Intel Xeon, Intel Xeon 6975P-C, Intel Xeon Platinum 8488C).", "RPBE stresses of the perfect crystal, for its volume, in our DFT code (10 atoms): 80 s on 8 vCPUs (AMD EPYC).", "RPBE search for lower electronic states in our DFT code, 6 runs (80 atoms): 413 to 1,409 s each on 16 vCPUs (Intel Xeon, Intel Xeon 6975P-C, Intel Xeon Platinum 8488C).", "r²SCAN relaxation in our DFT code, 2 runs (240 atoms): 312 to 669 s each on 16 vCPUs (Intel Xeon, Intel Xeon Platinum 8375C).", "r²SCAN residual resistivity in our DFT code, 17 runs (80 to 240 atoms): 163 to 1,159 s each on 16 vCPUs (AMD EPYC, AMD EPYC 9R45, Intel Xeon, Intel Xeon 6975P-C, Intel Xeon Platinum 8488C).", "PBEsol residual resistivity in our DFT code, 4 runs (240 atoms): 729 to 1,170 s each on 16 vCPUs (AMD EPYC 9755, Intel Xeon 6975P-C).", "RPBE residual resistivity in our DFT code, 4 runs (240 atoms): 471 to 1,286 s each on 16 vCPUs (AMD EPYC, Intel Xeon, Intel Xeon 6975P-C).", "LAK stresses of the perfect crystal, for its volume, in our DFT code (10 atoms): 170 s on 8 vCPUs (AMD EPYC).", "LAK residual resistivity in our DFT code, 2 runs (240 atoms): 1,095 to 1,211 s each on 16 vCPUs (AMD EPYC 9755).", "r²SCAN single point on the perfect supercell in our DFT code, 2 runs (80 to 240 atoms): 45 to 86 s each on 16 vCPUs (AMD EPYC).", "PBEsol single point on the perfect supercell in our DFT code (240 atoms): 87 s on 16 vCPUs (AMD EPYC).", "RPBE single point on the perfect supercell in our DFT code (240 atoms): 68 s on 16 vCPUs (AMD EPYC).", "r²SCAN stresses of the perfect crystal, for its volume, in our DFT code (10 atoms): 105 s on 8 vCPUs (AMD EPYC).", "r²SCAN relaxation in our DFT code, in which at least one calculation stopped for want of memory, 4 runs: 182 to 318 s each on 16 vCPUs (AMD EPYC, Intel Xeon).", "r²SCAN relaxation in our DFT code, 4 runs (240 atoms): 24 to 29 s each on one H100.", "RPBE residual resistivity in our DFT code, in which at least one calculation stopped for want of memory, 2 runs: 300 to 834 s each on 16 vCPUs (AMD EPYC, AMD EPYC 9755).", "RPBE residual resistivity in our DFT code, 2 runs (240 atoms): 34 to 36 s each on one H100.", "LAK residual resistivity in our DFT code, in which at least one calculation stopped for want of memory, 4 runs: 298 to 331 s each on 16 vCPUs (AMD EPYC, Intel Xeon).", "LAK residual resistivity in our DFT code, 4 runs (240 atoms): 39 to 44 s each on one H100.", "r²SCAN residual resistivity in our DFT code, in which at least one calculation stopped for want of memory: 456 s on 16 vCPUs (AMD EPYC).", "r²SCAN residual resistivity in our DFT code (240 atoms): 44 s on one H100.", "PBEsol residual resistivity in our DFT code, in which at least one calculation stopped for want of memory, 2 runs: 779 to 951 s each on 16 vCPUs (Intel Xeon, Intel Xeon Platinum 8488C).", "PBEsol residual resistivity in our DFT code, 2 runs (240 atoms): 30 to 32 s each on one H100."]}